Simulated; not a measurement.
{"formula": "LaCu2ScO2Se2", "space_group": "P4mm", "property": "band gap", "method": {"name": "HSE06, without phonons or spin–orbit coupling, but for the values that name the coupling", "program": "dft", "known_error": "In our tests on 80 compounds of Cu or Ag, HSE06 missed the measured gap by 0.35 eV on average, and was usually too narrow."}, "notes": ["The remaining notes are on the crystal's structure and ground state.", "r²SCAN binds monovalent Cu in oxides too weakly against divalent Cu and the metal, by about 0.1 eV for each Cu atom in our test against measurement. So it makes Cu₂O unstable against CuO and Cu, though the real one is stable."], "values": {"band_gap_eV": 1.85, "gap_type": "indirect", "valence_top_at": "Γ", "conduction_bottom_at": "M", "least_direct_gap_eV": 2.05, "least_direct_gap_at": "Γ", "band_gap_with_spin_orbit_eV": 1.79}, "structure": {"cell": {"a": 3.876, "c": 8.786}, "sites": [["La", "1a", 0, 0, 0], ["Cu", "2c", 0.5, 0, 0.3699], ["Sc", "1b", 0.5, 0.5, 0.7463], ["O", "2c", 0.5, 0, 0.8433], ["Se", "1a", 0, 0, 0.5428], ["Se", "1b", 0.5, 0.5, 0.1851]], "relaxed_in": "r²SCAN", "starting_structure": "a calculated one from the Open Quantum Materials Database"}, "ground_state": {"method": "r²SCAN", "program": "dft", "energy_above_hull_meV_per_atom": 101, "band_gap_eV": 1.06, "magnetic_order": "none"}, "notes_on_the_results": {"notes": ["The gap with spin–orbit coupling is HSE06's, less the 0.06 eV that the coupling takes from the gap in r²SCAN on this structure."]}, "run_times": {"this_property": ["HSE06 single point with band energies (8 atoms, 147 k-points, bands at 4 k-points): 26 s on 16 vCPUs (AMD EPYC).", "r²SCAN+SOC single point with band energies (8 atoms, 72 k-points, with a search for the band edges over many further k-points): 38 s on 16 vCPUs (AMD EPYC).", "Together these used 17 vCPU-minutes.", "Of these, the runs added for a study of the band edges with spin–orbit coupling (methods run: r²SCAN+SOC) used 10 vCPU-minutes.", "A calculation may also rest on runs that weren't added for it."]}}